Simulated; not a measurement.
{"formula": "Co4Ni15Ga", "space_group": "P4/mmm", "property": "Bader charges", "method": {"name": "r²SCAN, with Bader's analysis of the density", "program": "our DFT code", "known_error": "In our tests on over 100 crystals, our DFT code's and VASP's mean charges of an element differed by 0.01 e in the median, and by about 0.3 e at most, in perchlorates, where our DFT code's match a calculation with all the electrons."}, "notes": ["Sites are numbered by element in the order of the structure's list, and are given only where an element's atoms differ by 0.05 e or more.", "A Bader charge is not an oxidation state: in a salt it's usually smaller, and in an alloy it also counts how the atoms share the space.", "Our own script averages the atoms' charges, and gives any maximum of the density on a bond between two like atoms of a non-metal or metalloid to those atoms.", "Electrons between the atoms, as in an electride, count as an atom's unless the density has a maximum there.", "The remaining notes are on the crystal's structure and ground state.", "r²SCAN puts the magnetic metals Cr, Fe and Co too low in energy beside many of their compounds, so one that has been made can seem unstable, most of all where that element is among its competing phases.", "r²SCAN can give a metal moments that are too large, or that the real one lacks, and can choose the wrong order."], "structure": {"cell": {"a": 3.492, "c": 17.6}, "sites": [["Co", "2g", 0, 0, 0.2014], ["Co", "2g", 0, 0, 0.4013], ["Ni", "1c", 0.5, 0.5, 0], ["Ni", "2e", 0, 0.5, 0.5], ["Ni", "2h", 0.5, 0.5, 0.2016], ["Ni", "2h", 0.5, 0.5, 0.4002], ["Ni", "4i", 0, 0.5, 0.1028], ["Ni", "4i", 0, 0.5, 0.3015], ["Ga", "1a", 0, 0, 0]], "relaxed_in": "r²SCAN", "starting_structure": "a calculated one from the Alexandria database"}, "values": {"mean_charges_e": {"Co": 0.23, "Ni": -0.09, "Ga": 0.43}, "charges_of_unlike_sites_e": {"Ni1": -0.17, "Ni2": -0.08, "Ni3": -0.07, "Ni4": -0.07, "Ni5": -0.11, "Ni6": -0.08}, "mean_basin_volumes_Å3": {"Co": 10.4, "Ni": 10.8, "Ga": 10.9}}, "ground_state": {"method": "r²SCAN", "program": "our DFT code", "energy_above_hull_meV_per_atom": 22, "magnetic_order": "ferromagnetic"}, "run_times": {"this_property": ["Our DFT code, r²SCAN single point with Bader charges (20 atoms, 1,024 k-points, spin-polarised): 4.0 min on 16 vCPUs (Intel Xeon)."]}}